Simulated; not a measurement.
{"series": "added HCl, on a rearranged form of hydroxylated β-Ga₂O₃(010), with terminal OH and bridging OH", "what_changes": "the coverage", "about": "These values are gathered from the members' own records, and the series may have further members that aren't given here. A pair of members is compared in the methods that have both. The methods disagree on it if two put it in opposite orders, each by more than any stated margin, and it's otherwise too close to tell if one is within that margin. Signs are counted likewise. A percentage is null where the mean size is within the margin. Agreement between methods doesn't show that they're right.", "quantities": [{"quantity": "the mean energy of HCl(g) → HCl(surface, split or whole), in eV", "methods_and_checks": ["r²SCAN+rVV10, on the lowest structures that a search on learned potentials and DFT's relaxations found. A mean or a change counts from the starting surface. RPBE, rev-vdW-DF2 and HSE06 are single points on the r²SCAN+rVV10 structures and lattice, and of those only rev-vdW-DF2 has dispersion. The cell keeps the untreated lattice, so a modified layer can be strained. Energies have no zero-point, thermal or spin–orbit terms, and none is a barrier. These values haven't been checked against measurements. The starting surface is a rearranged form, which a search with nothing added found below the surface as it was first made."], "members": [{"member": "0.7 per nm², or 1/2 for each (1×1) cell of the unreconstructed face", "note": "The added atoms lie on the surface, and break none of its back bonds. Still whole: 0 of the 1 HCl.", "r²SCAN+rVV10": -1.42, "RPBE": -0.62, "rev-vdW-DF2": -1.21, "HSE06": -1.07}, {"member": "1.5 per nm², or 1 for each (1×1) cell of the unreconstructed face", "note": "The added atoms lie on the surface, and break none of its back bonds. Still whole: 0 of the 2 HCl. Formed, and still on the surface: 1 H₂O.", "r²SCAN+rVV10": -1.4, "RPBE": -0.72, "rev-vdW-DF2": -1.22, "HSE06": -1.1}, {"member": "2.9 per nm², or 2 for each (1×1) cell of the unreconstructed face", "note": "Back bonds broken in the cell: 16 (6 of them to the starting surface's bridging OH, NHₓ or F). Added atoms that lie beneath a neighbour, other than H on N, O or a halogen: 0. Atoms other than H, N, O, S and halogens that lie over 1.2 Å from the starting places that they best match: 7 Ga (up to 1.9 Å). Still whole: 0 of the 4 HCl. New bonds among the surface's own atoms: 7 Ga–O. These changes count from the rearranged start. Of the back bonds of the surface as it was first made it breaks fewer (none), so some may only undo that rearrangement. New bonds to the starting surface's terminal groups aren't counted, though those can take part. Formed, and still on the surface: 1 H₂O.", "r²SCAN+rVV10": -1.25, "RPBE": -0.7, "rev-vdW-DF2": -1.15, "HSE06": -1.0}, {"member": "4.4 per nm², or 3 for each (1×1) cell of the unreconstructed face", "note": "Back bonds broken in the cell: 4. Added atoms that lie beneath a neighbour, other than H on N, O or a halogen: 0. Atoms other than H, N, O, S and halogens that lie over 1.2 Å from the starting places that they best match: 2 Ga (up to 4.1 Å; 1 lifted by over 1.5 Å, and at most 3.2). Still whole: 0 of the 6 HCl. New bonds among the surface's own atoms: 2 Ga–O. New bonds to the starting surface's terminal groups aren't counted, though those can take part. Formed, and still on the surface: 2 H₂O.", "r²SCAN+rVV10": -1.17, "RPBE": -0.71, "rev-vdW-DF2": -1.06, "HSE06": -0.97}, {"member": "5.8 per nm², or 4 for each (1×1) cell of the unreconstructed face", "note": "Back bonds broken in the cell: 17 (3 of them to the starting surface's bridging OH, NHₓ or F). Added atoms that lie beneath a neighbour, other than H on N, O or a halogen: 0. Atoms other than H, N, O, S and halogens that lie over 1.2 Å from the starting places that they best match: 7 Ga (up to 3.0 Å; 2 lifted by over 1.5 Å, and at most 3.0). Still whole: 0 of the 8 HCl. New bonds among the surface's own atoms: 5 Ga–O. These changes count from the rearranged start. Of the back bonds of the surface as it was first made it breaks fewer (6), so some may only undo that rearrangement. New bonds to the starting surface's terminal groups aren't counted, though those can take part. Formed, and still on the surface: 3 H₂O (3 bonded to an atom of the surface).", "r²SCAN+rVV10": -1.13, "RPBE": -0.7, "rev-vdW-DF2": -1.05, "HSE06": -0.94}], "agreement": {"margin": 0.03, "all methods": {"on_each_member's_sign": {"agree": 5, "disagree": 0}, "on_each_pair's_order": {"agree": 0, "disagree": 3, "too_close_to_tell": 7}}, "RPBE against r²SCAN+rVV10": {"on_each_member's_sign": {"agree": 5, "disagree": 0}, "on_each_pair's_order": {"agree": 0, "disagree": 3, "too_close_to_tell": 7}, "mean_difference": 0.584, "mean_absolute_difference_as_percent_of_the_mean_size": 45.8, "mean_absolute_difference_in_changes_between_members_as_percent_of_their_mean_size": 118.5}, "rev-vdW-DF2 against r²SCAN+rVV10": {"on_each_member's_sign": {"agree": 5, "disagree": 0}, "on_each_pair's_order": {"agree": 8, "disagree": 0, "too_close_to_tell": 2}, "mean_difference": 0.136, "mean_absolute_difference_as_percent_of_the_mean_size": 10.7, "mean_absolute_difference_in_changes_between_members_as_percent_of_their_mean_size": 42.0}, "HSE06 against r²SCAN+rVV10": {"on_each_member's_sign": {"agree": 5, "disagree": 0}, "on_each_pair's_order": {"agree": 7, "disagree": 0, "too_close_to_tell": 3}, "mean_difference": 0.258, "mean_absolute_difference_as_percent_of_the_mean_size": 20.3, "mean_absolute_difference_in_changes_between_members_as_percent_of_their_mean_size": 51.9}}}, {"quantity": "the rise of the vacuum level over the slab's inside, in eV", "methods_and_checks": [{"for": ["0.7 per nm², or 1/2 for each (1×1) cell of the unreconstructed face", "1.5 per nm², or 1 for each (1×1) cell of the unreconstructed face"], "about": "r²SCAN+rVV10, on the lowest structures that a search on learned potentials and DFT's relaxations found. A mean or a change counts from the starting surface. RPBE, rev-vdW-DF2 and HSE06 are single points on the r²SCAN+rVV10 structures and lattice, and of those only rev-vdW-DF2 has dispersion. The cell keeps the untreated lattice, so a modified layer can be strained. Energies have no zero-point, thermal or spin–orbit terms, and none is a barrier. These values haven't been checked against measurements. The starting surface is a rearranged form, which a search with nothing added found below the surface as it was first made."}, {"for": ["2.9 per nm², or 2 for each (1×1) cell of the unreconstructed face", "4.4 per nm², or 3 for each (1×1) cell of the unreconstructed face", "5.8 per nm², or 4 for each (1×1) cell of the unreconstructed face"], "about": "r²SCAN+rVV10, on the lowest structures that a search on learned potentials and DFT's relaxations found. A mean or a change counts from the starting surface. RPBE, rev-vdW-DF2 and HSE06 are single points on the r²SCAN+rVV10 structures and lattice, and of those only rev-vdW-DF2 has dispersion. The cell keeps the untreated lattice, so a modified layer can be strained. Energies have no zero-point, thermal or spin–orbit terms, and none is a barrier. These values haven't been checked against measurements. The starting surface is a rearranged form, which a search with nothing added found below the surface as it was first made. A rebuilt layer's shift of levels depends on the structure that its search ended in, which all the methods share. In 76 such layers a second search moved it by a mean 22% (0.24 eV) in r²SCAN+rVV10, and by up to 2 eV, with a change of sign. It moved 78 plain overlayers' shifts by a mean 4%, and seven of those by 0.05 to 0.5 eV."}], "members": [{"member": "0.7 per nm², or 1/2 for each (1×1) cell of the unreconstructed face", "r²SCAN+rVV10": 0.36, "RPBE": 0.36, "rev-vdW-DF2": 0.34, "HSE06": 0.38}, {"member": "1.5 per nm², or 1 for each (1×1) cell of the unreconstructed face", "r²SCAN+rVV10": 0.63, "RPBE": 0.63, "rev-vdW-DF2": 0.59, "HSE06": 0.66}, {"member": "2.9 per nm², or 2 for each (1×1) cell of the unreconstructed face", "r²SCAN+rVV10": 1.06, "RPBE": 1.06, "rev-vdW-DF2": 1.0, "HSE06": 1.1}, {"member": "4.4 per nm², or 3 for each (1×1) cell of the unreconstructed face", "r²SCAN+rVV10": 1.25, "RPBE": 1.27, "rev-vdW-DF2": 1.18, "HSE06": 1.29}, {"member": "5.8 per nm², or 4 for each (1×1) cell of the unreconstructed face", "r²SCAN+rVV10": 0.94, "RPBE": 0.98, "rev-vdW-DF2": 0.88, "HSE06": 0.97}], "agreement": {"margin": 0.03, "all methods": {"on_each_member's_sign": {"agree": 5, "disagree": 0}, "on_each_pair's_order": {"agree": 10, "disagree": 0}}, "RPBE against r²SCAN+rVV10": {"on_each_member's_sign": {"agree": 5, "disagree": 0}, "on_each_pair's_order": {"agree": 10, "disagree": 0}, "mean_difference": 0.012, "mean_absolute_difference_as_percent_of_the_mean_size": 1.4, "mean_absolute_difference_in_changes_between_members_as_percent_of_their_mean_size": 4.5}, "rev-vdW-DF2 against r²SCAN+rVV10": {"on_each_member's_sign": {"agree": 5, "disagree": 0}, "on_each_pair's_order": {"agree": 10, "disagree": 0}, "mean_difference": -0.05, "mean_absolute_difference_as_percent_of_the_mean_size": 5.9, "mean_absolute_difference_in_changes_between_members_as_percent_of_their_mean_size": 5.4}, "HSE06 against r²SCAN+rVV10": {"on_each_member's_sign": {"agree": 5, "disagree": 0}, "on_each_pair's_order": {"agree": 10, "disagree": 0}, "mean_difference": 0.032, "mean_absolute_difference_as_percent_of_the_mean_size": 3.8, "mean_absolute_difference_in_changes_between_members_as_percent_of_their_mean_size": 2.3}}}, {"quantity": "the energy to take off H₂O(g), in eV", "methods_and_checks": ["r²SCAN+rVV10. Each value is one local removal from the lowest structure that a search found, with ligands from within 5 Å. What stays behind was only relaxed, so a value is an upper bound, and can jump by several eV between members with the atom that was within reach and how well its hole heals. All the methods share those structures, so their agreement doesn't make such a jump a trend in etching. None has been checked against a measurement. RPBE, rev-vdW-DF2 and HSE06 are single points on the r²SCAN+rVV10 structures and lattice, and of those only rev-vdW-DF2 has dispersion. The cell keeps the untreated lattice, so a modified layer can be strained. Energies have no zero-point, thermal or spin–orbit terms, and none is a barrier."], "members": [{"member": "0.7 per nm², or 1/2 for each (1×1) cell of the unreconstructed face", "note": "Bonds cut: 1 Ga–O. It had 2 of its 2 ligands already. With the rest in its lowest known form it would be 0.95 eV in r²SCAN+rVV10.", "r²SCAN+rVV10": 1.16, "RPBE": 0.26, "rev-vdW-DF2": 1.0, "HSE06": 0.73}, {"member": "1.5 per nm², or 1 for each (1×1) cell of the unreconstructed face", "note": "Bonds cut: none. It had 2 of its 2 ligands already.", "r²SCAN+rVV10": 0.99, "RPBE": 0.45, "rev-vdW-DF2": 0.92, "HSE06": 0.73}, {"member": "2.9 per nm², or 2 for each (1×1) cell of the unreconstructed face", "note": "Bonds cut: 1 Ga–O and 1 O–H. It had 1 of its 2 ligands, and took 1 from other atoms.", "r²SCAN+rVV10": 0.68, "RPBE": -0.07, "rev-vdW-DF2": 0.49, "HSE06": 0.35}, {"member": "4.4 per nm², or 3 for each (1×1) cell of the unreconstructed face", "note": "Bonds cut: none. It had 2 of its 2 ligands already.", "r²SCAN+rVV10": 0.73, "RPBE": 0.2, "rev-vdW-DF2": 0.62, "HSE06": 0.51}, {"member": "5.8 per nm², or 4 for each (1×1) cell of the unreconstructed face", "note": "Bonds cut: 1 Ga–O. It had 2 of its 2 ligands already.", "r²SCAN+rVV10": 1.03, "RPBE": 0.04, "rev-vdW-DF2": 0.77, "HSE06": 0.59}], "agreement": {"margin": 0.03, "all methods": {"on_each_member's_sign": {"agree": 4, "disagree": 1}, "on_each_pair's_order": {"agree": 7, "disagree": 3}}, "RPBE against r²SCAN+rVV10": {"on_each_member's_sign": {"agree": 4, "disagree": 1}, "on_each_pair's_order": {"agree": 7, "disagree": 3}, "mean_difference": -0.742, "mean_absolute_difference_as_percent_of_the_mean_size": 80.8, "mean_absolute_difference_in_changes_between_members_as_percent_of_their_mean_size": 101.6}, "rev-vdW-DF2 against r²SCAN+rVV10": {"on_each_member's_sign": {"agree": 5, "disagree": 0}, "on_each_pair's_order": {"agree": 9, "disagree": 1}, "mean_difference": -0.158, "mean_absolute_difference_as_percent_of_the_mean_size": 17.2, "mean_absolute_difference_in_changes_between_members_as_percent_of_their_mean_size": 36.5}, "HSE06 against r²SCAN+rVV10": {"on_each_member's_sign": {"agree": 5, "disagree": 0}, "on_each_pair's_order": {"agree": 8, "disagree": 1, "too_close_to_tell": 1}, "mean_difference": -0.336, "mean_absolute_difference_as_percent_of_the_mean_size": 36.6, "mean_absolute_difference_in_changes_between_members_as_percent_of_their_mean_size": 48.4}}}, {"quantity": "the energy to take off GaCl₃(g), in eV", "methods_and_checks": ["r²SCAN+rVV10. Each value is one local removal from the lowest structure that a search found, with ligands from within 5 Å. What stays behind was only relaxed, so a value is an upper bound, and can jump by several eV between members with the atom that was within reach and how well its hole heals. All the methods share those structures, so their agreement doesn't make such a jump a trend in etching. None has been checked against a measurement. RPBE, rev-vdW-DF2 and HSE06 are single points on the r²SCAN+rVV10 structures and lattice, and of those only rev-vdW-DF2 has dispersion. The cell keeps the untreated lattice, so a modified layer can be strained. Energies have no zero-point, thermal or spin–orbit terms, and none is a barrier."], "members": [{"member": "2.9 per nm², or 2 for each (1×1) cell of the unreconstructed face", "note": "Bonds cut: 4 Ga–O and 2 Ga–Cl. It had 1 of its 3 ligands, and took 2 from other atoms.", "r²SCAN+rVV10": 4.94, "RPBE": 2.02, "rev-vdW-DF2": 4.06, "HSE06": 3.74}, {"member": "4.4 per nm², or 3 for each (1×1) cell of the unreconstructed face", "note": "Bonds cut: 1 Ga–O. It had 3 of its 3 ligands already.", "r²SCAN+rVV10": 3.04, "RPBE": 1.48, "rev-vdW-DF2": 2.59, "HSE06": 2.37}, {"member": "5.8 per nm², or 4 for each (1×1) cell of the unreconstructed face", "note": "Bonds cut: 1 Ga–Cl and 2 Ga–O. It had 2 of its 3 ligands, and took 1 from other atoms.", "r²SCAN+rVV10": 2.45, "RPBE": 1.0, "rev-vdW-DF2": 2.16, "HSE06": 1.67}], "agreement": {"margin": 0.03, "all methods": {"on_each_member's_sign": {"agree": 3, "disagree": 0}, "on_each_pair's_order": {"agree": 3, "disagree": 0}}, "RPBE against r²SCAN+rVV10": {"on_each_member's_sign": {"agree": 3, "disagree": 0}, "on_each_pair's_order": {"agree": 3, "disagree": 0}, "mean_difference": -1.98, "mean_absolute_difference_as_percent_of_the_mean_size": 56.9, "mean_absolute_difference_in_changes_between_members_as_percent_of_their_mean_size": 59.0}, "rev-vdW-DF2 against r²SCAN+rVV10": {"on_each_member's_sign": {"agree": 3, "disagree": 0}, "on_each_pair's_order": {"agree": 3, "disagree": 0}, "mean_difference": -0.54, "mean_absolute_difference_as_percent_of_the_mean_size": 15.5, "mean_absolute_difference_in_changes_between_members_as_percent_of_their_mean_size": 23.7}, "HSE06 against r²SCAN+rVV10": {"on_each_member's_sign": {"agree": 3, "disagree": 0}, "on_each_pair's_order": {"agree": 3, "disagree": 0}, "mean_difference": -0.883, "mean_absolute_difference_as_percent_of_the_mean_size": 25.4, "mean_absolute_difference_in_changes_between_members_as_percent_of_their_mean_size": 21.3}}}]}